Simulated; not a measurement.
{"formula": "CsK3Cd2Pb2", "space_group": "Pm", "property": "relaxed structure and formation energy", "method": {"name": "r²SCAN", "program": "our DFT code", "known_error": "On alloys and other crystals with few anions or none in our tests, it missed measured formation enthalpies by 0.05 eV per atom and volumes by 1.5% on average. Its competing phases and elements may have used any of our builds. Put on one zero, their energies agreed within 0.13 meV per atom in nine of ten, but about one magnetic run in fifty ended in another state."}, "notes": ["A learned potential took the relaxation's first steps, and DFT finished it. No distortion of lower symmetry was looked for, except any that an order of spins or orbitals brings, so the crystal may be unstable against one.", "The values with spin–orbit coupling rest on a further run, with no atom moved. All the others leave it out. In our tests on six compounds, our DFT code and VASP differed by 0.01 eV per atom on average in the coupling's effect on the formation energy.", "The hull is built from a list of measured and predicted phases of these elements, in the same method. Most of those were relaxed by a learned potential and then loosely by DFT, which in a few left the potential's cell as it was.", "Without spin–orbit coupling, which lowers free atoms of Tl, Pb, Bi and Po, the cohesive energy is too high.", "A label such as K1 counts that element's sites, in the structure's order.", "The formation energy is relative to bcc Cs, bcc K, hcp Cd and fcc Pb.", "Our list of phases has no other structure of this formula, so none was compared.", "Without spin–orbit coupling, the gap in r²SCAN of a compound of Pb, Bi or Po can be far wider than the real one, as it is in PbTe and Bi₂Te₃."], "caution": "Some of these results are doubtful; see the notes after them.", "structure": {"cell": {"a": 6.97, "b": 6.638, "c": 7.392, "beta": 104.98}, "sites": [["Cs", "1a", 0, 0, 0], ["K", "1a", 0.3483, 0, 0.6634], ["K", "1b", 0.0765, 0.5, 0.358], ["K", "1b", 0.7209, 0.5, 0.6897], ["Cd", "2c", 0.5445, 0.2509, 0.1781], ["Pb", "1a", 0.7863, 0, 0.4598], ["Pb", "1b", 0.2855, 0.5, 0.9077]], "relaxed_in": "r²SCAN", "before_relaxation": {"source": "a calculated one from the Open Quantum Materials Database", "space_group": "Pm", "cell": {"a": 7.06, "b": 6.713, "c": 7.263, "beta": 104.55}, "sites": [["Cs", "1a", 0, 0, 0], ["K", "1a", 0.3504, 0, 0.6541], ["K", "1b", 0.0567, 0.5, 0.359], ["K", "1b", 0.7016, 0.5, 0.6992], ["Cd", "2c", 0.5336, 0.2508, 0.177], ["Pb", "1a", 0.788, 0, 0.4596], ["Pb", "1b", 0.2635, 0.5, 0.9068]]}}, "values": {"formation_energy_eV_per_atom": -0.266, "energy_above_hull_meV_per_atom": 12, "cohesive_energy_eV_per_atom": 1.64, "band_gap_eV": 0.23, "gap_is_direct": false, "least_direct_gap_eV": 0.47, "density_g_per_cm3": 4.47, "volume_Å3_per_atom": 41.3, "magnetic_order": "none", "formation_energy_with_spin_orbit_eV_per_atom": -0.282, "band_gap_with_spin_orbit_eV": 0.2, "least_direct_gap_with_spin_orbit_eV": 0.46, "dimensions_of_bonding": 3, "is_polar": true, "nearest_neighbours_Å": {"Cd–Pb": 2.85, "K–Pb": 3.74, "Cs–Pb": 3.88, "K–K": 3.91}, "neighbours": {"Cs": "4 Pb (1 at 3.88, 2 at 4.02 and 1 at 4.05 Å), 6 K at 3.90 to 4.58 Å and 4 Cd (2 at 4.04 and 2 at 4.09 Å)", "K1": "4 Pb (1 at 3.74, 1 at 3.82 and 2 at 3.86 Å), 2 Cs at 3.90 and 4.58 Å, 4 Cd (2 at 4.05 and 2 at 4.48 Å) and 4 K (2 at 4.18 and 2 at 4.19 Å)", "K2": "4 K (1 at 3.91, 2 at 4.18 and 1 at 4.53 Å), 4 Pb (1 at 3.95, 1 at 3.96 and 2 at 4.06 Å), 4 Cd (2 at 3.96 and 2 at 4.17 Å) and 2 Cs at 4.19 Å", "K3": "4 Pb (1 at 3.79, 2 at 3.81 and 1 at 3.85 Å), 4 K (1 at 3.91, 2 at 4.19 and 1 at 4.53 Å), 4 Cd (2 at 4.02 and 2 at 4.42 Å) and 2 Cs at 4.21 Å", "Cd": "2 Pb at 2.85 Å (177° apart), 2 Cd at 3.31 and 3.33 Å, 4 K at 3.96 to 4.17 Å and 2 Cs at 4.04 and 4.09 Å", "Pb1 and Pb2": "2 Cd at 2.85 Å (71° apart), 6 K at 3.74 to 4.06 Å and 2 Cs at 3.88 to 4.05 Å"}, "lowest_mixture_of_other_formulas": [{"formula": "K2CdPb", "space_group": "Cmcm", "share_of_atoms": 0.75, "formation_energy_eV_per_atom": -0.276, "structure_is_from": "the Materials Project"}, {"formula": "Cs2CdPb", "space_group": "Cmcm", "share_of_atoms": 0.25, "formation_energy_eV_per_atom": -0.286, "structure_is_by_analogy": true}], "energy_above_that_mixture_meV_per_atom": 12}, "notes_on_the_results": {"notes": ["With a gap as narrow as this crystal's, r²SCAN can put the wrong valley lowest, as it does in Ge.", "No moments survive from a start with parallel spins.", "The band gap is indirect, from the zone-boundary point k = (0.5, 0, −0.5) to Γ. The least direct gap lies at Γ. Here k is in the reciprocal axes of the conventional cell.", "Spin–orbit coupling changes the gap by at most a third, and on average narrows the direct gaps by under a third of the least one, so the bands are taken not to be inverted by it."]}, "run_times": {"relaxation_and_ground_state": ["The learned potential PET-MAD, first guess at the structure, which DFT may not use (8 atoms): 17 s on 4 vCPUs (AMD EPYC).", "Our DFT code, r²SCAN single point, 5 runs (8 atoms): from 6 s (36 k-points, light settings) to 26 s (192 k-points) on 4 vCPUs (AMD EPYC), summing to 62 s.", "Our DFT code, r²SCAN relaxation, 2 runs (8 atoms): 16 s (60 k-points, 7 steps) and 20 s (120 k-points, 4 steps) on 16 vCPUs (Intel Xeon).", "Our DFT code, r²SCAN single point with band energies (8 atoms, 72 k-points, bands at 107 k-points): 25 s on 16 vCPUs (Intel Xeon).", "Our DFT code, r²SCAN single point with band energies (8 atoms, 72 k-points, bands at 10 k-points): 11 s on 4 vCPUs (AMD EPYC).", "Our DFT code, r²SCAN+SOC single point with band energies, 2 runs (8 atoms, 36 k-points): 16 s (with a search for the band edges over many further k-points) and 18 s (bands at 14 k-points) on 16 vCPUs (Intel Xeon).", "Together these used 31 vCPU-minutes."]}}